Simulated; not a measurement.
{"formula": "Sn2P2S6", "space_group": "Pc", "property": "effective masses", "method": {"name": "r²SCAN without spin–orbit coupling or phonons, as the bare bands' conductivity masses, averaged over each edge's carriers at 300 K", "program": "The DFT code and BoltzTraP2 26.3.1", "known_error": "In our tests against HSE06 with spin–orbit coupling, r²SCAN's mean masses were 8% off for the electrons of 12 semiconductors and 13% off for the holes of nine, which were mostly too light."}, "notes": ["A carrier's mass is the harmonic mean over directions.", "The distance to the next band is the least at one k-point, among the states within 0.1 eV of the edge.", "Spin–orbit coupling on its heavy atoms can change the masses markedly.", "Coordinates of k are in the reciprocal axes of the conventional cell.", "The remaining notes are on the crystal's structure and ground state.", "The gap in r²SCAN is typically 20 to 30% too narrow, by our tests."], "caution": "The crystal's structure or ground state is in some doubt; see the notes after the results.", "structure": {"cell": {"a": 6.601, "b": 7.577, "c": 11.885, "beta": 123.88}, "sites": [["Sn", "2a", 0, 0.1042, 0], ["Sn", "2a", 0.4599, 0.3623, 0.5175], ["P", "2a", 0.08, 0.3628, 0.6414], ["P", "2a", 0.3289, 0.1435, 0.7708], ["S", "2a", 0.101, 0.0527, 0.2494], ["S", "2a", 0.3121, 0.4507, 0.1524], ["S", "2a", 0.4889, 0.0681, 0.6723], ["S", "2a", 0.5569, 0.2309, 0.9612], ["S", "2a", 0.8575, 0.2513, 0.4562], ["S", "2a", 0.905, 0.4525, 0.726]], "relaxed_in": "r²SCAN", "starting_structure": "a measured one from the Crystallography Open Database"}, "values": {"electron_mass_mₑ": 0.77, "electron_masses_by_direction_mₑ": {"at 3° from the normal to the bc plane": 0.34, "at 3° from c": 1.6, "along b": 2.8}, "electron_mass_within_layers_mₑ": 0.56, "electron_density_of_states_mass_mₑ": 1.6, "effective_density_of_conduction_states_at_300_K_per_cm3": 5.2e+19, "conduction_bottom_at": "near k = (0.5, 0.21, −1)", "distance_to_the_next_conduction_band_eV": 0.22, "hole_mass_mₑ": 1.3, "hole_masses_by_direction_mₑ": {"at 17° from the normal to the ab plane": 0.62, "along b": 2.0, "at 17° from a": 4.3}, "hole_mass_within_layers_mₑ": 1.1, "hole_density_of_states_mass_mₑ": 3.8, "effective_density_of_valence_states_at_300_K_per_cm3": 1.8e+20, "valence_top_at": "near k = (0.06, 0.29, −0.07)", "distance_to_the_next_valence_band_eV": 0.0}, "ground_state": {"method": "r²SCAN", "program": "dft", "energy_above_hull_meV_per_atom": 0, "magnetic_order": "none"}, "notes_on_the_results": {"notes": ["The remaining notes are on the crystal's structure and ground state.", "Its volume ends 8% larger than in the measured structure from which it began, which is beyond the usual error."]}, "run_times": {"this_property": ["r²SCAN single point with band energies, 6 runs (20 atoms, 24 k-points): from 17 s (bands at 40 k-points) to 57 s (bands at 320 k-points) on 16 vCPUs (AMD EPYC), summing to 4.6 min.", "r²SCAN single point with band energies (20 atoms, 24 k-points, bands at 2 k-points): 16 s on 4 vCPUs (AMD EPYC).", "BoltzTraP2, band interpolation and Boltzmann transport (20 atoms, 7 bands, 808 irreducible k-points): 28 s on 4 vCPUs (AMD EPYC).", "Together these used 76 vCPU-minutes."]}}